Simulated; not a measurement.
{"formula": "RbPdF3", "space_group": "Pm-3m", "property": "dielectric response", "method": {"name": "r²SCAN finite displacements for the vibrations and the Born charges, by forces and Berry phases, and HSE06 perturbation theory for the electronic permittivity, at 0 K, in its magnetic order", "program": "dft", "known_error": "In our tests of this method on magnetic insulators in which HSE06 gave a value, most of them with a U, the electronic permittivity was typically 5% from the measured one (12 crystals, whose mean errors reached 10%), and the static one typically 7% (15, many measured at room temperature, whose mean errors reached 21%), but no tested crystal had a moment on a 4d or 5d metal."}, "notes": ["Perturbation theory here doesn't take r²SCAN with spin, so the electronic permittivity is HSE06's, on the same structure.", "The indices and the reflectance, at normal incidence, hold well below the gap and above the vibrations, and the polarisability is by Clausius and Mossotti's relation.", "Tensors have x along a and y in the plane of a and b, and a Born tensor is that of the atom at its site's listed position, with a row for each direction of the field.", "The listed frequencies are harmonic, at Γ and transverse, with each degenerate set given once. Stability away from Γ wasn't calculated.", "The remaining notes are on the crystal's structure and ground state.", "r²SCAN can choose the wrong magnetic order, or give one to a crystal that really has none."], "caution": "The crystal's structure or ground state is in some doubt; see the notes after the results.", "structure": {"cell": {"a": 4.3}, "sites": [["Rb", "1a", 0, 0, 0], ["Pd", "1b", 0.5, 0.5, 0.5], ["F", "3c", 0, 0.5, 0.5]], "relaxed_in": "r²SCAN", "starting_structure": "a calculated one from the Materials Project"}, "values": {"static_permittivity": 7.22, "electronic_permittivity": 3.18, "ionic_permittivity": 4.04, "refractive_index": 1.78, "principal_refractive_indices": [1.784, 1.784, 1.784], "birefringence": 0.0, "reflectance_below_the_gap": 0.079, "electronic_polarisability_Å3_per_formula_unit": 7.99, "static_permittivity_tensor": [[7.22, 0, 0], [0, 7.22, 0], [0, 0, 7.22]], "electronic_permittivity_tensor": [[3.18, 0, 0], [0, 3.18, 0], [0, 0, 3.18]], "born_charges_e": [{"site": "Rb", "mean": 1.26}, {"site": "Pd", "mean": 2.44}, {"site": "F", "mean": -1.23, "tensor": [[-2.28, 0, 0], [0, -0.71, 0], [0, 0, -0.71]]}], "infrared_active_frequencies_cm-1": [85, 193, 431], "permittivity_that_each_adds": [2.07, 0.88, 1.08], "other_optical_frequencies_cm-1": [167], "highest_polar_longitudinal_frequency_cm-1": 504}, "ground_state": {"method": "r²SCAN", "program": "dft", "energy_above_hull_meV_per_atom": 0, "magnetic_order": "antiferromagnetic"}, "notes_on_the_results": {"notes": ["Of the 4.04 that the ions add to the mean permittivity, 2.07 comes from the vibration at 85 cm⁻¹ (kinetic energy 65% Rb and 25% Pd), 1.08 from that at 431 cm⁻¹ (86% F and 14% Pd) and 0.88 from that at 193 cm⁻¹ (82% F and 18% Pd). The polar vibrations' mean frequency, weighted by what each adds and taken over inverse squares, is 113 cm⁻¹.", "The lowest optical vibration's kinetic energy is 65% Rb and 25% Pd, and the highest one's 86% F and 14% Pd.", "The structure's symmetry forbids piezoelectricity.", "For comparison, the crystal was relaxed again and calculated wholly in PBEsol, with a U of 3.5 eV on Pd. Its volume there is 0.7% smaller. Its gap on the k-mesh is then 2.22 eV. That gives a mean electronic permittivity of 4.21 and a static one of 9.10, with the lowest vibration at 78 cm⁻¹. That relaxation, and any run in PBEsol with phonons or Berry phases, count in this record's times, but not in its values.", "The remaining notes are on the crystal's structure and ground state.", "Learned potentials relaxed some other structures of this formula and put them higher, and DFT didn't calculate them, so one may still be lower.", "Without a U, the gap in r²SCAN of a compound with moments on an open d shell can be several times too narrow."]}, "run_times": {"this_property": ["r²SCAN finite-difference Γ-point phonons with their ground state (10 atoms, 5×5×5 k-mesh, spin-polarised): 27 s on 16 vCPUs (AMD EPYC).", "r²SCAN single point with Berry-phase polarisation, 5 runs (10 atoms, 5×5×5 k-mesh, spin-polarised): 6 to 20 s each on 4 vCPUs (AMD EPYC), summing to 65 s.", "HSE06 single point (10 atoms, 3×3×3 k-mesh, spin-polarised): 14 s on 16 vCPUs (AMD EPYC).", "HSE06 DFPT permittivity and Born charges with their ground state (10 atoms, 3×3×3 k-mesh, further k-points of its own for the field's response, spin-polarised): 67 s on 16 vCPUs (AMD EPYC).", "PBEsol+U single point, 2 runs (10 atoms, spin-polarised): 5 s (4×4×4 k-mesh) and 8 s (6×6×6 k-mesh) on 4 vCPUs (AMD EPYC).", "PBEsol+U relaxation (10 atoms, 4×4×4 k-mesh, spin-polarised, 5 steps): 7 s on 4 vCPUs (AMD EPYC).", "PBEsol+U single point with band energies, 5 runs (10 atoms, 6×6×6 k-mesh, spin-polarised): from 10 s (bands at 19 k-points) to 12 s (bands at 31 k-points) on 4 vCPUs (AMD EPYC), summing to 54 s.", "PBEsol+U DFPT Γ-point phonons, permittivity and Born charges with their ground state (10 atoms, 5×5×5 k-mesh, further k-points of its own for the field's response, spin-polarised): 25 s on 16 vCPUs (AMD EPYC).", "Together these used 45 vCPU-minutes."]}}